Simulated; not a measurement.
{"formula": "PdCu7", "space_group": "Fm-3m", "property": "orbital make-up of the electronic states", "method": {"name": "r²SCAN, with Löwdin's projections of the states", "program": "our DFT code", "known_error": "In our tests on 61 crystals, our DFT code and VASP agreed within 0.05 eV on a centre and 1 point on a share nine times in ten, but another choice of orbitals often changes a share by 10 to 60% of itself, and typically moves a centre by 0.1 eV, or by 0.3 for an early metal's d and 0.7 for a metal's p."}, "notes": ["Our DFT code projects the states on free atoms' orbitals, made orthogonal by Löwdin's method, and our own script averages over energy, so counts and shares are approximate.", "A shell's centre is the mean energy of the middle 80% of its filled states, over all its element's atoms, and its marks are the means around their 10% and 90% points. Its count includes its share of the bonds, so a formally empty shell has one too.", "Energies are from the Fermi level, and states are counted down to −12 eV. A shell may have gaps between its marks, so its centre is a mean and needn't be a level. Weight in a distant band can pull a mark far out, and the centre too.", "Densities of states are of both spins, and are converged to about 5%, except beside narrow peaks and in dips. Those at the Fermi level are averaged over about 0.1 eV, so beside a steep edge they take in its tail."], "caution": "Some of these results are doubtful; see the notes after them.", "values": {"filled_shells": {"Pd 4d": {"electrons_per_atom": 9.5, "centre_eV": -3.31, "lower_mark_eV": -5.3, "upper_mark_eV": -1.2}, "Cu 3d": {"electrons_per_atom": 9.8, "centre_eV": -2.77, "lower_mark_eV": -4.4, "upper_mark_eV": -1.5}}, "states_at_the_fermi_level_per_eV_per_atom": 0.26, "mean_states_per_eV_per_atom_in_ranges_from_the_fermi_level": {"−1.5 to 0 eV": 0.76, "−0.3 to 0 eV": 0.35, "0 to 0.3 eV": 0.22, "0 to 1.5 eV": 0.26}, "shares_at_the_fermi_level_percent": {"Cu 3d": 32, "Pd 4d": 8, "the rest": 60}, "states_at_the_fermi_level_per_eV_per_atom_of_its_element": {"Pd 4d": 0.17, "Cu 3d": 0.093}}, "structure": {"cell": {"a": 7.259}, "sites": [["Pd", "4a", 0, 0, 0], ["Cu", "4b", 0.5, 0.5, 0.5], ["Cu", "24d", 0, 0.25, 0.25]], "relaxed_in": "r²SCAN", "starting_structure": "a calculated one from the Alexandria database"}, "ground_state": {"method": "r²SCAN", "program": "our DFT code", "energy_above_hull_meV_per_atom": 6, "magnetic_order": "none"}, "notes_on_the_results": {"notes": ["Within 1.5 eV of the Fermi level the density of states, per eV and atom and averaged over about 0.1 eV, is highest (3.16) at the lower end of that range. Within 1.5 eV of the Fermi level it is lowest (0.20) at +0.30 eV.", "The rest of the states lies in shells that aren't named, such as most elements' outer s, or in no orbital, as between the atoms. At the Fermi level it is so large that the named shells are a poor description. Most metals' empty p shells aren't projected on, so their neighbours' counts and shares take in part of that weight."]}, "run_times": {"this_property": ["Our DFT code, r²SCAN single point with density of states (8 atoms, 9×9×9 k-mesh, 16×16×16 k-mesh for the density of states): 26 s on 4 vCPUs (AMD EPYC)."]}}